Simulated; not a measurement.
{"formula": "Mg2Al2Se5", "space_group": "P-3m1", "property": "point defect", "of": {"defect": "Mg vacancy"}, "method": {"name": "HSE06 supercell at one k-point, with the atoms held where r²SCAN+rVV10 left them after a search in PBEsol, and corrected for its size", "program": "VASP 6.6.1, with our DFT code for the band gap and the permittivities, and pydefect 0.10.1 for the correction", "known_error": "This sort of defect wasn't checked systematically, but donors' levels deeper than 0.1 eV were 0.3 eV from measured ones on average, and anion vacancies' 0.5 eV; it binds localised holes less deeply than our study in r²SCAN, by up to 2 eV in the widest gaps."}, "notes": ["Charges from +4 to −2 were calculated, in a supercell of 63 atoms whose images lie 10.2 Å apart. There, at one mean-value k-point, away from Γ, VASP relaxed 30 defect structures with PBEsol, and then, with r²SCAN+rVV10, the best at each charge that the defect held. A relaxation stops, often at its first step in the second functional, once it is predicted to gain under 4 meV more in the first or 8 meV in the second, and that gain is counted. One that runs out of steps may have up to 50 meV left. The size correction (after Kumagai and Oba) uses a static permittivity of 7.3 to 10.5 by axis.", "At a charge of 0 or above, the vacancy's holes can bond the anions around it in many ways. So further starting structures brought those anions together, or moved one towards the empty site. The most promising new structures, if any, were also relaxed in r²SCAN+rVV10, and count where it finds them clearly lower. A still lower one isn't ruled out.", "The remaining notes are on the crystal's structure and ground state.", "The gap in r²SCAN+rVV10 is typically 20 to 30% too narrow, by our tests."], "caution": "Some of these results are doubtful; see the notes after them.", "values": {"host_band_gap_eV": 2.13, "stable_charges": null, "transition_levels": [{"charges": "+3/+2", "above_valence_band_eV": null, "below_conduction_band_eV": null}, {"charges": "+2/0", "above_valence_band_eV": null, "below_conduction_band_eV": null}, {"charges": "0/-1", "above_valence_band_eV": 0.55, "below_conduction_band_eV": 1.59}, {"charges": "-1/-2", "above_valence_band_eV": 0.77, "below_conduction_band_eV": 1.36}]}, "structure": {"cell": {"a": 3.873, "c": 16.034}, "sites": [["Mg", "2d", "1/3", "2/3", 0.099], ["Al", "2d", "1/3", "2/3", 0.67], ["Se", "1a", 0, 0, 0], ["Se", "2d", "1/3", "2/3", 0.3956], ["Se", "2d", "1/3", "2/3", 0.8126]], "relaxed_in": "r²SCAN+rVV10", "starting_structure": "a calculated one from the Materials Project"}, "ground_state": {"method": "r²SCAN+rVV10", "program": "our DFT code", "energy_above_hull_meV_per_atom": 17, "magnetic_order": "none"}, "notes_on_the_results": {"notes": ["VASP then ran HSE06 on six of the defect's structures and on the perfect cell, with the atoms held. Those are the states that were stable in r²SCAN or might become so. The valence-band top is the perfect cell's highest level, moved by r²SCAN's step from its k-point to the true top, and the gap of 2.1 eV is HSE06's by our DFT code.", "A hybrid can put a charge's structures and spins in another order than r²SCAN+rVV10 does, and tends to favour bonds between anions. So any other one that r²SCAN+rVV10 had relaxed was to be repeated too, if by r²SCAN+rVV10's differences of energy it would come within 0.2 eV of being stable in HSE06, within 0.5 eV at a charge that HSE06 hadn't yet run, or within 0.8 eV where it has more such bonds than r²SCAN+rVV10's choice. That added four runs, at a charge of +1 and 0. By those, the charge of 0 comes out stable too. One further state at a charge of +1 was left out, since r²SCAN+rVV10 holds its carriers only loosely. It may be stable all the same.", "The level (0/−1) lies 0.55 eV above the valence-band top and 1.59 eV below the conduction-band bottom. (−1/−2) lies 0.77 eV above the valence-band top and 1.36 eV below the conduction-band bottom.", "At a charge of −2, its 6 nearest Se (at first 2.65 to 2.74 Å away) move by up to 0.1 Å outwards and 0.1 Å inwards. At a charge of −1, with one unpaired electron and 68% of the atoms' spin on two Se, its 6 nearest Se (at first 2.65 to 2.74 Å away) move by up to 0.1 Å outwards and 0.2 Å inwards. At a charge of 0, its 6 nearest Se (at first 2.65 to 2.74 Å away) move by up to 0.1 Å outwards and 0.5 Å inwards, and two Se have formed a bond of 2.44 Å. At a charge of +2, one Se atom nearby moves 2.3 Å, into the empty site, and then has 4 Se at 2.59 to 2.77 Å. At a charge of +3, with one unpaired electron and 88% of the atoms' spin on two Se, one Se atom nearby moves 2.6 Å, into the empty site, and then has 5 Se at 2.58 to 2.89 Å.", "With self-interaction taken out, the study in r²SCAN traps a hole 1.11 eV from the valence-band top, at a charge of −1. Methods can differ by half an eV or more on such a carrier, even on one structure.", "At a charge of +2 and +3 it has in effect become Se on Mg's site beside a vacancy of Se. No barrier to that change was calculated, so a plain vacancy may persist, with other levels. Only the nearest neighbours are listed, so longer bonds may be left out.", "The study in r²SCAN has these doubts, which the hybrid hasn't tested. With the Fermi level at the valence-band top, Al on Mg's site and a distant vacancy of Al together cost 0.8 eV less, so there this vacancy may turn into such a pair.", "The charge −1 is stable by only 0.11 eV, which is within this method's error, so it may not be stable at all.", "Separate calculations, on this crystal or similar ones, suggest that, at a charge of +2, the vacancy may have a lower structure than this search found. So the values that this is estimated to change most aren't given, and others may be off by some tenths of an eV. The other values and notes are for the structures that were found, which may persist behind a barrier that wasn't calculated."]}, "run_times": {"this_property": ["Our DFT code, r²SCAN single point, 2 runs (9 atoms): 9 s (72 k-points) and 9 s (225 k-points) on 4 vCPUs (AMD EPYC).", "Our DFT code, r²SCAN single point with band energies, 2 runs (9 atoms, 72 k-points): 9 s (bands at 3 k-points) and 12 s (bands at 55 k-points) on 4 vCPUs (AMD EPYC).", "Our DFT code, HSE06 single point with band energies (9 atoms, 72 k-points, bands at 1 k-point): 37 s on 16 vCPUs (AMD EPYC).", "Our DFT code, r²SCAN single point with band energies (9 atoms, 144 k-points, bands at 4 k-points): 7 s on 4 vCPUs (AMD EPYC).", "Our DFT code, r²SCAN DFPT Γ-point phonons, permittivity and Born charges with their ground state (9 atoms, 98 k-points, 300-point k-mesh for the density and further k-points of its own for the field's response): 44 s on 16 vCPUs (AMD EPYC).", "pydefect, finite-size charge corrections, 42 runs: 2 to 9 s each on 4 vCPUs (AMD EPYC), summing to 2.7 min.", "Its runs, timed or not, include those on the perfect crystal, and the semilocal search for the defect's structures."]}}